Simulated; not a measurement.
{"step": "RhCl(PF3)2* + Al* → Rh(PF3)2* + AlCl*", "face": "Rh(100)", "about": "Part of a network of reactions for the thermal atomic layer deposition of Rh on itself. The slab was cut from the crystal at rev-vdW-DF2's lattice (a = 3.811 Å), and is 7.6 Å thick, with its lowest 60% of atoms held. In rev-vdW-DF2 its surface energy is 14% above that of the lowest face that was tried, (111). In rev-vdW-DF2's tests of this slab with Cl, CO and an adatom, a finer k-mesh than the energies' moved an energy of adsorption by up to 0.01 eV (0.6%), a wider cell (where the site was the same) by 0.007 eV (0.4%), and more held layers by 0.02 eV (1.1%), where the percentages are of those energies' mean size.", "method": "Plane-wave PAW DFT in our DFT code. rev-vdW-DF2 made the structures and vibrations, from starts that learned potentials proposed, and r²SCAN+rVV10, optB88-vdW and RPBE are single points on those structures. optB88-vdW is close kin to rev-vdW-DF2, so their agreement shows little, and RPBE has no dispersion, so it binds large fragments too weakly. A star marks what is adsorbed. Each fragment is alone in its cell on a clean face, where a film that grows is crowded and rough. Energies are electronic, with no zero-point energy unless they say so. The slab is Rh125, with its lowest 75 atoms held, in a cell of 1.82 nm² by 25 Å, with a dipole correction. Its k-mesh is 2×2 shifted for structures and 3×3 shifted for energies, which are extrapolated from a Gaussian smearing of 0.2 eV. Each energy had a search for lower electronic states. rev-vdW-DF2's also tested for a magnet, and the other methods have spin only where it found one. Wavenumbers are with the slab held still, so by the reduced mass the stretch of a bond to one of its atoms is too low, by up to about half where that atom is much the lighter. Reactants and products are each at their lowest found, and apart, from runs that aren't among those timed here. For a metal complex that any cycle doses, a whole silane, H2, O2, O3 and N2O, that is only among the forms in which it lands from the gas. Atoms count as bonded within 1.22 times the sum of their covalent radii plus 0.1 Å, and hollows of different stacking aren't told apart.", "search": "The learned potential PET-MAD began 18 scans and 40 guesses with the bonds half made, and refined the lowest, which it also tried at 24 other places. Another learned potential climbed from 32 copies of the lowest tops. A second search began from a low pose of RhCl(PF3)2* that DFT had relaxed. DFT tried 4 of the lowest paths, and a lower one may exist. Moves between sites and conformers are taken to be faster than the step. One calculator jumped between all these structures, which is the likely cause of any warning on its trajectory's energy.", "known_errors": ["Against 15 barriers of small molecules on Ru, Rh, Ir and NiAl, derived from measurements (three are those of functionals that match molecular beams, one of them RPBE), the mean absolute error was 0.41 eV (46% of the mean size) in rev-vdW-DF2, 0.50 (55%) in r²SCAN+rVV10, 0.35 (39%) in optB88-vdW and 0.16 (18%) in RPBE. On average rev-vdW-DF2 put the 7 from the gas 0.56 eV (77%) too low, the 5 splittings on the surface 0.29 eV (31%) too low and the 3 recombinations 0.28 eV (22%) too high. In rev-vdW-DF2, 29 differences between them of over 0.2 eV (0.87 on average) were 58% off, and 86% had the right sign. So rev-vdW-DF2 missed our pass mark (0.2 eV and 25%, with differences under 50% off and 85% right in sign). RPBE met it. Trends between faces are barely tested. No measured case had a halogen, a precursor or a large ligand, or was on Mo or a silicide.", "In all 26 whole reactions that were checked against tabulated enthalpies (of metal halides, carbonyls and RuO₄), all four methods put the way from the gaseous precursor to the film too far uphill, by a mean 1.6 to 1.9 eV a molecule (47% to 57% of the mean size). Their spread doesn't show this error, and how it's shared among the steps is unknown.", "A random 162 steps were searched again on PET-MAD alone, about three times as hard and from another seed. In rev-vdW-DF2 its top was over 0.1 eV lower (about 14% of a typical barrier) in 24, and that much higher in 11. Only 10 of the lower ones were converged saddles that lead to the products, and those were at most 0.5 eV lower.", "As a test of the program alone, VASP made r²SCAN+rVV10 single points on the same structures for 1099 steps of smaller fragments without spin. Its barriers differed from our DFT code's by a mean 0.004 eV (0.6% of their mean size), and by at most 0.03."], "outcome": "The top is a saddle that was converged on DFT's forces, with a negative curvature along its mode. DFT relaxations from its two sides gave the structures before and after it. Those could stop at 0.05 eV/Å, so either may be a shelf and no true minimum.", "top_above_the_reactants_eV": {"rev-vdW-DF2": 0.44, "r²SCAN+rVV10": 0.63, "optB88-vdW": 0.42, "RPBE": 0.27, "range": "0.36 eV, 82% of their mean size (0.21 eV without RPBE)"}, "reaction_energy_eV": {"rev-vdW-DF2": -0.43, "r²SCAN+rVV10": -0.55, "optB88-vdW": -0.41, "RPBE": -0.56, "range": "0.15 eV, 31% of their mean size (0.14 eV without RPBE)", "signs": "agree"}, "rates": {"about": "By transition-state theory, at kT/h over the highest in free energy of the top and the two sides, with no tunnelling, diffusion or count of equivalent paths. Where two fragments meet, a constant is per site, and is to be multiplied by both coverages. The adsorbate's atoms vibrate harmonically on a rigid slab, with imaginary modes and those under 50 cm⁻¹ raised to that, which understates the entropy of what is loosely bound.", "°C": [200, 300, 400], "forward": {"rev-vdW-DF2_zero_point_change_to_the_top_eV": 0.0, "rev-vdW-DF2_prefactor_over_the_top_at_300_°C_per_s": "2.3e+12", "log10_rate_constant_per_s": {"rev-vdW-DF2": [7.7, 8.5, 9.1], "r²SCAN+rVV10": [5.6, 6.8, 7.6], "optB88-vdW": [7.9, 8.7, 9.2], "RPBE": [9.5, 10.0, 10.4], "range": [3.9, 3.2, 2.8], "range_without_RPBE": [2.3, 1.9, 1.6]}}, "backward": {"rev-vdW-DF2_zero_point_change_to_the_top_eV": 0.03, "rev-vdW-DF2_prefactor_over_the_top_at_300_°C_per_s": "3.2e+12", "log10_rate_constant_per_s": {"rev-vdW-DF2": [2.9, 4.6, 5.8], "r²SCAN+rVV10": [-0.3, 1.9, 3.5], "optB88-vdW": [3.3, 4.9, 6.0], "RPBE": [3.4, 5.0, 6.1], "range": [3.7, 3.1, 2.6], "range_without_RPBE": [3.6, 3.0, 2.5]}}}, "in_rev-vdW-DF2": {"apart": {"RhCl(PF3)2*": "Rh to 4 Rh; Cl to 2 Rh; P to 1 Rh", "Al*": "Al to 4 Rh", "AlCl*": "Al to 4 Rh", "Rh(PF3)2*": "Rh to 4 Rh; P to 2 Rh (×2)"}, "along_the_path": {"before": {"eV_against_the_top_on_the_structures_mesh": -0.19, "parting_Rh1–Cl2_Å": 2.64, "forming_Cl2–Al11_Å": 3.53, "bonded": "Rh to 4 Rh; Cl to 2 Rh; Al to 4 Rh"}, "top": {"eV_against_the_top_on_the_structures_mesh": 0.0, "parting_Rh1–Cl2_Å": 3.5, "forming_Cl2–Al11_Å": 2.71, "bonded": "Rh to 4 Rh; Cl to 2 Rh; Al to 4 Rh"}, "after": {"eV_against_the_top_on_the_structures_mesh": -0.73, "parting_Rh1–Cl2_Å": 6.29, "forming_Cl2–Al11_Å": 2.11, "bonded": "Rh to 4 Rh; Al to 4 Rh"}}, "at_the_top": {"bonds_to_the_slab_Å": {"Rh1–Rh(s)": [2.61, 2.64, 2.65, 2.67], "Cl2–Rh(s)": [2.41, 2.75], "Al11–Rh(s)": [2.46, 2.48, 2.48, 2.49]}, "own_bonds_Å": {"Rh1–P4": 2.19, "F3–P4": 1.58, "P4–F5": 1.58, "P4–F6": 1.58, "Rh1–P8": 2.19, "F7–P8": 1.58, "P8–F9": 1.58, "P8–F10": 1.58, "Cl2–Al11": 2.71}, "bader_charge_e": 0.82, "bader_charges_e": {"Rh1": -0.12, "Cl2": -0.52, "F3": -0.8, "P4": 2.41, "F5": -0.81, "F6": -0.79, "F7": -0.8, "P8": 2.4, "F9": -0.81, "F10": -0.79, "Al11": 1.45}, "work_function_eV": {"clean": 5.37, "with_it": 5.44}, "d_band_centre_of_the_bonded_atoms_when_clean_eV": -1.69, "largest_move_of_a_slab_atom_Å": 0.09, "wavenumbers_cm-1": "117i 20 25 33 35 39 66 67 83 99 119 164 170 189 193 195 213 239 261 265 277 328 336 352 355 480 490 783 794 796 807 809 836", "structure_Å": "Rh1 0.00 0.00 1.84; Cl2 -1.65 3.07 2.23; F3 1.71 2.50 3.20; P4 1.50 0.93 3.14; F5 3.02 0.50 3.04; F6 1.34 0.71 4.70; F7 -2.65 -1.39 3.22; P8 -1.07 -1.39 3.15; F9 -0.84 -2.95 3.05; F10 -0.82 -1.26 4.70; Al11 -2.79 5.43 1.57; Rh(s) -1.43 -1.32 0.04; Rh(s) -1.44 1.39 0.06; Rh(s) 1.32 -1.34 0.03; Rh(s) 1.32 1.41 0.04; Rh(s) -1.35 4.09 0.07; Rh(s) -4.14 6.82 0.04; Rh(s) -4.15 4.07 0.01; Rh(s) -1.38 6.81 0.05"}}, "notes": ["Whatever has over nine atoms other than H is in a wider cell than the rest. Each energy is taken against its own cell's clean slab."], "doubts": ["Some of these results are doubtful; see the notes after them."], "notes_on_the_results": {"doubts": ["RhCl(PF3)2* is 0.17 eV higher in rev-vdW-DF2 in the lowest pose found with no bond past the usual limit.", "Rh(PF3)2* has a ligand that touches its Rh only by another atom than the usual P, which is 3.09 Å away.", "Rh(PF3)2* has a ligand that touches its Rh only by another atom than the usual P, which is 3.09 Å away."]}, "run_times": ["a search for a fragment's poses with the learned potential PET-MAD (135 atoms): 3,887 s on 16 vCPUs (Intel Xeon).", "a search for a step's saddles with the learned potential PET-MAD, 2 runs (136 atoms): 2,233 to 4,451 s each on 16 vCPUs (AMD EPYC, Intel Xeon).", "rev-vdW-DF2 search for a saddle and its ends in our DFT code, with the learned potential PET-MAD choosing the steps, 5 runs (136 atoms): 560 to 6,180 s each on 16 vCPUs (AMD EPYC, Intel Xeon).", "rev-vdW-DF2 relaxation of a slab in our DFT code (125 atoms): 209 s on 16 vCPUs (Intel Xeon).", "a run of our DFT code that needed more memory, 2 runs (125 to 136 atoms): 276 to 912 s each on 16 vCPUs (AMD EPYC, Intel Xeon).", "rev-vdW-DF2 single point on a slab in our DFT code, with a search for lower electronic states, 2 runs (125 to 136 atoms): 953 to 1,073 s each on 32 vCPUs (Intel Xeon).", "r²SCAN+rVV10 single point on a slab in our DFT code, with a search for lower electronic states, 2 runs (125 to 136 atoms): 561 to 710 s each on 16 vCPUs (Intel Xeon).", "optB88-vdW single point on a slab in our DFT code, with a search for lower electronic states, 2 runs (125 to 136 atoms): 151 to 169 s each on 16 vCPUs (AMD EPYC).", "RPBE single point on a slab in our DFT code, with a search for lower electronic states, 2 runs (125 to 136 atoms): 285 to 339 s each on 16 vCPUs (Intel Xeon).", "rev-vdW-DF2 single point on a slab in our DFT code, with a search for lower electronic states (125 atoms): 210 s on 16 vCPUs (Intel Xeon).", "searches for saddles and their ends with a learned potential, and not DFT (136 atoms): 31 s on one shared H100.", "rev-vdW-DF2 force constants of an adsorbate by finite differences in our DFT code, 2 runs (136 atoms): 1,629 to 1,968 s each on 16 vCPUs (Intel Xeon)."]}